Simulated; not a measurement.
{"formula": "WC", "space_group": "P-6m2", "property": "dilute substitutional solute", "of": {"solute": "Mg", "on_the_site_of": "W"}, "method": {"name": "r²SCAN supercell, relaxed in a fixed cell and corrected for its strain", "program": "dft", "known_error": "In pure non-magnetic metals, plain r²SCAN missed 22 measured heats of solution by 0.13 eV on average and up to 0.5, 32 changes of volume by 0.6 Å³ and up to 3.8, with transition metals' the worst, and 18 bindings with a vacancy by 0.07 eV and up to 0.2, and all three heats at saturation were 0.3 to 0.7 eV too high; no compound was checked."}, "notes": ["One atom of Mg took the place of one of W in a supercell of 64 atoms that repeats every 9.6 Å, and the atoms were relaxed in the fixed cell.", "No site between the atoms was calculated. Each relaxation kept its starting symmetry, so a lower form with less would have been missed. Zero-point motion and the entropy of vibrations are left out.", "The values leave out spin–orbit coupling."], "values": {"replaces": "W", "heat_of_solution_from_its_element_eV": 3.65, "chemical_potential_of_the_replaced_atom_for_that_heat_from_its_element_eV": -0.35, "heat_of_solution_at_saturation_eV": 3.65, "change_of_volume_Å3_per_solute_atom": 1.4}, "structure": {"cell": {"a": 2.912, "c": 2.836}, "sites": [["W", "1a", 0, 0, 0], ["C", "1d", "1/3", "2/3", 0.5]], "relaxed_in": "r²SCAN", "starting_structure": "a measured one from the Crystallography Open Database"}, "ground_state": {"method": "r²SCAN", "program": "dft", "energy_above_hull_meV_per_atom": 0, "magnetic_order": "none"}, "notes_on_the_results": {"notes": ["Its heat of solution on W is 3.65 eV, counted from hcp Mg (space group P6_3/mmc). That is for the growth of the host that favours the solute most, with a chemical potential, counted from the element at 0 K, of −0.35 eV for W, in equilibrium with elemental C. None of the compounds of Mg that were calculated would form first in that growth, so the heat at saturation is the same. The higher that is, the less dissolves there. The other elements' sites weren't calculated, and may be cheaper.", "Relaxing moves the nearest atoms: 6 C by 0.09 Å outwards on average. By the cell's stress and the host's bulk modulus, each atom of Mg would swell the crystal by 1.4 Å³, or 14% of a mean atom's volume. No moment was put on the solute."]}, "run_times": {"this_property": ["Choice of a supercell: 3 s on 16 vCPUs (AMD EPYC).", "r²SCAN single point, 3 runs (2 atoms, 6,912 k-points): 9 to 16 s each on 4 vCPUs (Intel Xeon), summing to 40 s.", "r²SCAN single point, 2 runs (64 atoms): 59 s (3×3×3 k-mesh, spin-polarised) and 93 s (6×6×6 k-mesh) on 16 vCPUs (AMD EPYC).", "r²SCAN relaxation in a fixed cell, 2 runs (64 atoms, 3×3×3 k-mesh): 35 s (4 steps) and 36 s (5 steps) on 16 vCPUs (AMD EPYC).", "Together these used 63 vCPU-minutes.", "Its runs, timed or not, include those on the perfect crystal, but not any shared ones behind its elements' energies and its competing phases."]}}